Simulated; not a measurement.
{"material": "amorphous SiO₂/largely crystalline HfO₂ with an oxide layer of 50% Al and 50% Sn", "family": "dipole layers between amorphous silica and largely crystalline hafnia", "design": {"dopant": "Al", "codopant": "Sn", "share": 50}, "added_cations_1e14_per_cm2": {"Al": 3.63, "Sn": 3.63}, "method": "Learned potentials made this structure. NEP89 quenched the two films, and PET-MAD relaxed them, and then, with every mass set to 25 u, melted the middle of the stack at 5000 K, held it at 3200 K for 4.5 ps, cooled it to 1400 K in 9 ps and then to 100 K, and relaxed it. r²SCAN at 500 eV (PAW, Γ point, dipole correction) then relaxed it for up to 12 steps, towards 0.12 eV/Å. Atoms tagged 0 stayed where the potentials put them, and those tagged 2 moved as one body. The undoped stacks' and crystalline oxides' values were calculated beforehand in the DFT code, with the same PAW files. A threshold shift is the vacuum step of a blank, which is the same stack with a layer of HfO₂, less this stack's.", "check_against_measurements": "This method missed its check: for six elements, differences between mean shifts were 0.32 V off, where 0.25 was allowed and predicting no change gives 0.44. That supports a large change's direction, and not its size. The other quantities are unchecked. Measured with Al alone, in other stacks: +40 mV for each 10¹⁴/cm² (Suarez-Segovia et al., IEEE Electron Device Letters), and +0.12 V for 0.56 nm of its oxide (Zheng et al., IEEE Transactions on Electron Devices, 2022). No measured shift was compared for Sn.", "limits": "There is no silicon channel, gate metal or fixed charge, and the layer was put at the interface by hand. The potentials have no explicit long-range electrostatics. PET-MAD's energies favour large dipoles more than r²SCAN's do, so it probably exaggerates differences between layers. The slab's free faces can set its gap. The melt's height is fixed by an assumed volume for each oxide, which the added thickness mostly repeats.", "note": "This is one small glass. Its step scatters from glass to glass by 0.6 to 1.2 V, depending on the layer, so only the mean of many is a prediction. A state's shares are as the DFT code divides it among the atoms, and another division would give other shares.", "zero_of_the_shifts": "The blank only adds HfO₂ to HfO₂, which should shift nothing, yet its vacuum step lies 0.26 ± 0.05 V from that of the stack with no layer, for an unknown cause. So the zero of these shifts is unsure by about that much, and those from the blank were mostly more negative than the measured ones.", "threshold_shift_of_all_cells_V": {"mean": 0.034, "standard_error": 0.079, "cells": 118, "mean_from_the_stack_with_no_layer": 0.298}, "r2SCAN": {"vacuum_step_hafnia_less_silica_eV": -1.169, "slab_gap_eV": 2.897, "highest_filled_state_shares": {"Si": 0.0, "O": 0.95, "Hf": 0.05, "Al": 0.0, "Sn": 0.0}, "lowest_empty_state_shares": {"Si": 0.02, "O": 0.57, "Hf": 0.05, "Al": 0.01, "Sn": 0.34}, "threshold_shift_V": -0.913, "largest_force_left_eV_per_angstrom": 0.093, "dopants": {"Al": {"effective_coordination_number": 4.59, "oxygen_bond_angstrom": 1.816, "share_of_its_oxygens_on_Si": 0.12, "share_of_its_oxygens_on_Hf": 0.88}, "Sn": {"effective_coordination_number": 4.33, "oxygen_bond_angstrom": 1.991, "share_of_its_oxygens_on_Si": 0.27, "share_of_its_oxygens_on_Hf": 0.6}}, "Si_O_Si_bridges": 44, "oxygens_on_one_Si": 8, "O_O_bonds": 0}, "structure_from_the_learned_potentials": {"cell_angstrom": [10.5, 10.5, 29.0], "elements": "Si Si Si O O Si O Si O O O O O Si O Si O Si O O O Si O O Si O O O O O Si Si Si O Si Si O Si O O O O Si O Si O O O O O Si Si O O O Si Si O O O Si O O Si O O O O O O O O Hf O O O Hf O O O O O O O O O O O Hf Hf O O O O Hf O Hf Hf Hf Hf Hf O O O O Hf O Hf O Hf Hf O O O O Hf O O Hf O Hf Hf Hf O O Hf Hf O Hf Hf O O O O Hf O O O O O O O O O Al O O O O O O O O Sn Sn Al O O Al Al O Sn Sn O O O", "tags": "1000001001111010101000100000111111001100000110100011111111101111011010001222122122122221111112211121212112121222112111222112211122122121112212211111111111111111111111", "positions_angstrom": [[4.484, 6.365, 12.025], [4.351, 6.326, 8.888], [2.448, 8.462, 8.039], [2.838, 4.144, 6.199], [7.627, 9.33, 5.341], [5.653, 1.527, 7.788], [5.112, 0.793, 9.1], [7.677, 0.293, 6.035], [6.146, 0.677, 6.469], [0.198, 4.066, 12.612], [8.359, 7.662, 12.583], [3.944, 6.231, 10.482], [3.961, 5.213, 13.062], [7.079, 5.138, 6.141], [7.839, 10.306, 11.086], [1.261, 4.443, 6.448], [1.996, 3.835, 10.356], [0.442, 7.311, 6.389], [4.113, 9.651, 10.864], [1.574, 8.473, 6.655], [0.241, 3.421, 5.647], [9.214, 2.897, 5.964], [8.341, 5.085, 12.032], [8.537, 1.519, 5.304], [8.112, 7.9, 5.971], [5.745, 7.101, 8.729], [7.882, 7.853, 7.592], [10.353, 6.924, 7.84], [9.83, 3.736, 10.26], [10.433, 0.037, 11.732], [0.128, 7.505, 9.36], [9.372, 10.202, 10.529], [7.679, 6.493, 11.672], [0.415, 6.086, 10.138], [7.291, 6.694, 8.581], [4.309, 4.074, 6.877], [2.613, 5.23, 16.573], [7.268, 10.369, 12.575], [3.362, 9.729, 8.387], [4.557, 2.524, 7.189], [8.149, 4.062, 5.579], [8.451, 0.153, 7.453], [8.473, 1.536, 8.322], [9.644, 8.702, 9.928], [3.764, 0.13, 9.648], [7.405, 5.312, 7.733], [1.506, 8.346, 9.339], [3.285, 7.091, 7.953], [7.002, 2.208, 8.391], [9.685, 7.836, 5.537], [4.484, 9.269, 12.387], [9.297, 3.821, 11.825], [7.947, 6.666, 10.052], [4.401, 2.653, 11.415], [8.617, 10.278, 13.549], [10.247, 0.227, 13.334], [2.828, 2.618, 10.991], [9.37, 1.004, 9.569], [3.896, 10.463, 13.306], [4.376, 4.826, 8.312], [1.059, 3.045, 13.489], [6.09, 6.38, 11.914], [2.323, 2.426, 12.595], [0.656, 4.517, 9.666], [0.984, 4.418, 8.068], [2.668, 1.262, 10.091], [2.174, 1.338, 18.99], [9.368, 2.627, 7.562], [0.604, 9.693, 14.17], [7.318, 6.586, 5.406], [1.026, 5.926, 5.811], [5.529, 4.662, 5.951], [6.605, 9.93, 19.579], [3.786, 6.355, 21.873], [6.274, 1.108, 23.632], [3.786, 9.854, 21.875], [0.796, 2.83, 19.481], [6.316, 6.355, 21.675], [1.069, 6.351, 21.696], [0.157, 6.539, 17.843], [6.273, 4.606, 23.63], [3.474, 1.101, 23.693], [5.195, 6.612, 18.172], [8.713, 8.102, 23.696], [1.028, 4.601, 23.652], [6.273, 8.111, 23.625], [9.043, 2.848, 21.881], [6.592, 9.126, 15.15], [1.14, 9.998, 19.537], [8.547, 1.592, 17.53], [5.271, 8.187, 20.142], [2.126, 4.341, 19.05], [1.647, 7.388, 15.416], [6.315, 9.862, 21.671], [2.325, 6.352, 23.276], [4.212, 2.745, 14.909], [6.698, 6.389, 19.516], [6.272, 2.971, 19.484], [10.161, 1.1, 22.176], [7.585, 5.02, 16.169], [7.566, 9.853, 23.26], [2.898, 6.767, 18.982], [1.07, 9.853, 21.695], [10.136, 2.623, 17.909], [4.931, 4.612, 20.001], [2.325, 2.85, 23.275], [6.102, 9.261, 12.561], [10.158, 4.599, 22.178], [0.092, 8.111, 19.909], [7.566, 6.352, 23.262], [2.325, 9.852, 23.276], [9.042, 9.85, 21.879], [7.132, 3.12, 17.472], [10.382, 1.013, 20.094], [6.318, 2.851, 21.673], [3.911, 4.968, 18.241], [7.812, 8.18, 19.595], [1.664, 4.013, 14.65], [7.566, 2.849, 23.262], [3.473, 8.102, 23.692], [4.904, 4.604, 22.156], [9.169, 8.054, 18.012], [1.096, 6.149, 19.588], [1.07, 2.846, 21.694], [3.789, 2.853, 21.877], [3.836, 0.656, 18.018], [4.531, 1.796, 13.216], [7.109, 6.277, 14.815], [4.903, 8.106, 22.154], [4.906, 1.104, 22.156], [0.209, 1.711, 13.872], [1.029, 8.103, 23.653], [8.712, 4.599, 23.694], [10.365, 4.602, 20.116], [10.159, 8.102, 22.178], [0.212, 9.583, 17.72], [7.536, 1.306, 19.391], [7.429, 4.565, 19.678], [1.03, 1.104, 23.653], [8.716, 1.098, 23.694], [4.566, 2.846, 18.01], [9.043, 6.352, 21.884], [3.472, 4.604, 23.691], [5.063, 0.923, 19.89], [6.365, 9.967, 16.59], [7.842, 9.948, 17.663], [5.135, 4.692, 16.371], [7.879, 6.448, 17.687], [2.989, 9.412, 19.009], [2.733, 10.395, 16.49], [3.966, 7.776, 12.666], [8.567, 2.6, 12.574], [5.548, 1.022, 16.548], [8.022, 7.978, 14.534], [0.714, 5.764, 16.043], [5.59, 2.829, 16.345], [6.803, 3.405, 14.958], [5.276, 9.427, 17.947], [7.826, 2.244, 14.156], [4.162, 8.044, 18.78], [6.522, 1.216, 13.224], [1.213, 9.232, 15.963], [3.643, 4.69, 14.938], [8.482, 1.472, 15.593], [9.43, 8.106, 15.923], [9.508, 4.886, 15.707]]}, "structure_after_r2SCAN": {"cell_angstrom": [10.5, 10.5, 29.0], "elements": "Si Si Si O O Si O Si O O O O O Si O Si O Si O O O Si O O Si O O O O O Si Si Si O Si Si O Si O O O O Si O Si O O O O O Si Si O O O Si Si O O O Si O O Si O O O O O O O O Hf O O O Hf O O O O O O O O O O O Hf Hf O O O O Hf O Hf Hf Hf Hf Hf O O O O Hf O Hf O Hf Hf O O O O Hf O O Hf O Hf Hf Hf O O Hf Hf O Hf Hf O O O O Hf O O O O O O O O O Al O O O O O O O O Sn Sn Al O O Al Al O Sn Sn O O O", "tags": "1000001001111010101000100000111111001100000110100011111111101111011010001222122122122221111112211121212112121222112111222112211122122121112212211111111111111111111111", "positions_angstrom": [[4.456, 6.303, 11.989], [4.351, 6.326, 8.888], [2.448, 8.462, 8.039], [2.838, 4.144, 6.199], [7.627, 9.33, 5.341], [5.653, 1.527, 7.788], [5.119, 0.787, 9.102], [7.677, 0.293, 6.035], [6.146, 0.677, 6.469], [0.14, 3.952, 12.567], [8.347, 7.538, 12.516], [3.902, 6.216, 10.456], [3.917, 5.134, 12.992], [7.079, 5.138, 6.141], [7.828, 10.227, 10.96], [1.261, 4.443, 6.448], [1.983, 3.829, 10.361], [0.442, 7.311, 6.389], [4.052, 9.631, 10.843], [1.574, 8.473, 6.655], [0.241, 3.421, 5.647], [9.214, 2.897, 5.964], [8.281, 4.959, 11.978], [8.537, 1.519, 5.304], [8.112, 7.9, 5.971], [5.745, 7.101, 8.729], [7.882, 7.853, 7.592], [10.353, 6.924, 7.84], [9.818, 3.71, 10.191], [10.431, -0.019, 11.658], [0.142, 7.482, 9.355], [9.376, 10.17, 10.455], [7.648, 6.379, 11.623], [0.411, 6.068, 10.14], [7.291, 6.694, 8.581], [4.309, 4.074, 6.877], [2.576, 5.14, 16.441], [7.248, 10.237, 12.444], [3.362, 9.729, 8.387], [4.557, 2.524, 7.189], [8.149, 4.062, 5.579], [8.451, 0.153, 7.453], [8.473, 1.536, 8.322], [9.64, 8.672, 9.869], [3.758, 0.133, 9.635], [7.405, 5.312, 7.733], [1.518, 8.326, 9.344], [3.285, 7.091, 7.953], [7.002, 2.208, 8.391], [9.685, 7.836, 5.537], [4.462, 9.193, 12.338], [9.259, 3.721, 11.744], [7.962, 6.611, 10.03], [4.37, 2.619, 11.384], [8.587, 10.153, 13.42], [10.207, 0.11, 13.255], [2.8, 2.587, 10.958], [9.391, 1.008, 9.549], [3.92, 10.381, 13.285], [4.376, 4.826, 8.312], [1.0, 2.914, 13.422], [6.058, 6.277, 11.853], [2.261, 2.311, 12.527], [0.654, 4.508, 9.657], [0.984, 4.418, 8.068], [2.645, 1.262, 10.02], [2.099, 1.132, 18.786], [9.368, 2.627, 7.562], [0.566, 9.556, 14.054], [7.318, 6.586, 5.406], [1.026, 5.926, 5.811], [5.529, 4.662, 5.951], [6.534, 9.724, 19.393], [3.71, 6.144, 21.673], [6.197, 0.898, 23.432], [3.71, 9.644, 21.675], [0.724, 2.625, 19.276], [6.24, 6.144, 21.475], [0.993, 6.14, 21.496], [0.113, 6.341, 17.638], [6.196, 4.395, 23.429], [3.398, 0.89, 23.493], [5.129, 6.433, 17.981], [8.637, 7.892, 23.495], [0.952, 4.391, 23.452], [6.197, 7.9, 23.425], [8.967, 2.637, 21.681], [6.51, 8.964, 14.964], [1.086, 9.806, 19.354], [8.492, 1.386, 17.358], [5.199, 7.99, 19.942], [2.055, 4.14, 18.853], [1.565, 7.195, 15.183], [6.239, 9.651, 21.471], [2.249, 6.141, 23.076], [4.106, 2.611, 14.835], [6.622, 6.204, 19.338], [6.213, 2.773, 19.3], [10.084, 0.889, 21.976], [7.534, 4.83, 16.03], [7.49, 9.642, 23.06], [2.84, 6.573, 18.849], [0.994, 9.642, 21.495], [10.093, 2.415, 17.683], [4.866, 4.418, 19.822], [2.249, 2.64, 23.075], [6.084, 9.136, 12.39], [10.082, 4.389, 21.978], [0.01, 7.903, 19.702], [7.49, 6.142, 23.062], [2.249, 9.641, 23.076], [8.966, 9.64, 21.679], [7.089, 2.932, 17.29], [10.303, 0.809, 19.882], [6.242, 2.64, 21.473], [3.851, 4.781, 18.092], [7.742, 7.991, 19.421], [1.615, 3.892, 14.57], [7.49, 2.638, 23.062], [3.397, 7.891, 23.492], [4.828, 4.394, 21.956], [9.118, 7.858, 17.861], [1.029, 5.932, 19.399], [0.994, 2.635, 21.493], [3.712, 2.642, 21.677], [3.778, 0.47, 17.839], [4.539, 1.71, 13.151], [7.038, 6.103, 14.698], [4.827, 7.895, 21.954], [4.83, 0.894, 21.956], [0.158, 1.588, 13.826], [0.953, 7.893, 23.453], [8.636, 4.388, 23.493], [10.291, 4.389, 19.908], [10.083, 7.892, 21.978], [0.166, 9.393, 17.536], [7.458, 1.105, 19.202], [7.348, 4.373, 19.478], [0.954, 0.893, 23.453], [8.64, 0.888, 23.494], [4.513, 2.662, 17.845], [8.967, 6.141, 21.683], [3.396, 4.393, 23.491], [4.982, 0.711, 19.696], [6.296, 9.794, 16.412], [7.783, 9.746, 17.47], [5.106, 4.52, 16.241], [7.833, 6.247, 17.528], [2.93, 9.22, 18.819], [2.708, 10.186, 16.294], [3.947, 7.707, 12.645], [8.541, 2.463, 12.437], [5.496, 0.851, 16.38], [7.954, 7.801, 14.439], [0.658, 5.575, 15.844], [5.537, 2.658, 16.201], [6.708, 3.23, 14.771], [5.212, 9.234, 17.752], [7.776, 2.095, 13.997], [4.09, 7.851, 18.582], [6.494, 1.078, 13.074], [1.194, 9.026, 15.809], [3.608, 4.571, 14.84], [8.402, 1.306, 15.428], [9.383, 7.915, 15.779], [9.448, 4.704, 15.517]]}, "run_times": ["melt and quench of 2 cells with the learned potential PET-MAD, 64 runs (166 atoms): 2,218 to 4,771 s each on 4 vCPUs (AMD EPYC, Intel Xeon).", "r²SCAN relaxation, 128 runs (166 atoms): 93 to 1,556 s each on 16 vCPUs (AMD EPYC, Intel Xeon).", "HSE06 single point, 4 runs (166 atoms): 420 to 564 s each on 16 vCPUs (AMD EPYC)."]}